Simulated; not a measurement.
{"title": "The residual resistivity of amorphous TiN", "composition, at.%": {"Ti": 50.0, "N": 50.0}, "the perfect crystal": "TiN (rock salt), Fm-3m (225)", "series": ["The residual resistivity of amorphous Ti–N", "The residual resistivity of TiN (rock salt) as it loses its order", "The residual resistivity of amorphous nitrides"], "method": "The Kubo–Greenwood formula, summed by our own script on the levels and velocities of plane-wave PAW DFT in VASP 6.6.1, in r²SCAN, PBEsol and LDA, all on structures that PBEsol relaxed at 520 eV on 2×2×2 k-points. Each method has one self-consistent run on each cell, on 8 other inequivalent k-points, at 400 eV, with a Gaussian smearing of 0.1 eV and the PBE PAW datasets N and Ti_pv. The runs have no spin, and no moments were tried. A periodic cell conducts perfectly by itself, so each one's conductivity, as a mean over directions, was summed with an added scattering rate η of 0.1 to 0.5 eV (a Lorentzian's half width), and fitted to 1/(ρ + aη) + cη. The result is the cells' mean ρ, and the extrapolation is our own. The atoms are at rest, so it leaves out phonons, as well as grain boundaries, surfaces, spin–orbit coupling and localisation beyond the cell.", "structures found by": "Three glasses of 140 atoms in a cube were quenched on the learned potential PET-MAD-XS, which has no spin, with every mass set to 40 u. Each random packing was held at 4200 K for 4 ps, cooled to 1260 K at a fixed volume, in 5 or 20 ps, and then further at zero pressure. The learned potential PET-MAD relaxed its atoms, and PBEsol then relaxed those and its volume. That is a far faster quench than any real one, and a deposited film may be less dense, differently ordered, partly crystalline or of several phases.", "our tests": "We haven't tested the size of the glass's cell, or the speed of its quench.", "lab check": "This method missed its lab check on glasses. r²SCAN (or PBEsol, for one with moments) was off by a factor of 1.5 on average, where our limit for passing is 1.35, against the measured resistivities of 14 amorphous alloys of transition metals with Si, Al or N. It was too low for 12 of them, and sevenfold too low for the richest in Si. It also put two of Ti with Si in the wrong order, among three pairs that differ only in composition. All were of two elements, only one had N, and none had Cu, Ru, Rh, Ir, B, C, O or two transition metals.", "doubts": ["Some of these results are doubtful; see the notes after them."], "results": {"r²SCAN": {"the residual resistivity, in µΩ·cm": 253, "the same from each cell alone, µΩ·cm": [269, 237, 253], "the same from η of 0.2 to 0.6 eV, µΩ·cm": 252, "states at the Fermi level, per eV and atom": 0.42, "the perfect crystal's states there": 0.41, "energy over the perfect crystal, eV per atom": 0.426}, "PBEsol": {"the residual resistivity, in µΩ·cm": 240, "the same from each cell alone, µΩ·cm": [252, 225, 242], "the same from η of 0.2 to 0.6 eV, µΩ·cm": 239, "states at the Fermi level, per eV and atom": 0.44, "the perfect crystal's states there": 0.42, "energy over the perfect crystal, eV per atom": 0.442}, "LDA": {"the residual resistivity, in µΩ·cm": 238, "the same from each cell alone, µΩ·cm": [250, 223, 239], "the same from η of 0.2 to 0.6 eV, µΩ·cm": 237, "states at the Fermi level, per eV and atom": 0.45, "the perfect crystal's states there": 0.42, "energy over the perfect crystal, eV per atom": 0.466}}, "the methods' range, as % of their mean": 6, "each element's rough share of the states at the Fermi level within the atoms' spheres, in r²SCAN, %": {"Ti": 91, "N": 9}, "the relaxed cells, in PBEsol": {"density, g/cm³": 4.8, "the perfect crystal's density, g/cm³": 5.51, "swelling over the perfect crystal with as many atoms, % by volume (unsure by 0.5 points or more)": 14.7, "shortest and typical distance from an atom of the first element to the nearest of the second, Å": {"N–N": [2.43, 2.67], "N–Ti": [1.83, 1.98], "Ti–Ti": [2.56, 2.76]}}, "the first cell": {"vectors, Å": [[11.361, 0.0, 0.0], [0.0, 11.361, 0.0], [0.0, 0.0, 11.361]], "atoms, Å": [["N", 6.63, 3.75, 6.31], ["N", 9.54, 2.5, 6.82], ["N", 2.34, 9.64, 2.31], ["N", 10.35, 5.3, 6.16], ["N", 10.31, 7.49, 3.93], ["N", 1.16, 11.05, 11.25], ["N", 0.16, 1.76, 5.34], ["N", 1.53, 0.6, 7.49], ["N", 9.75, 11.12, 5.48], ["N", 9.86, 6.83, 9.47], ["N", 8.72, 8.69, 7.1], ["N", 2.58, 10.04, 8.69], ["N", 3.36, 1.02, 1.24], ["N", 8.04, 1.69, 3.41], ["N", 1.9, 0.84, 3.78], ["N", 5.83, 3.32, 9.82], ["N", 3.16, 1.94, 9.56], ["N", 7.43, 6.1, 0.06], ["N", 8.19, 1.9, 9.29], ["N", 2.91, 7.22, 0.96], ["N", 10.97, 1.14, 9.06], ["N", 0.53, 2.11, 1.54], ["N", 5.18, 6.87, 2.32], ["N", 5.52, 0.6, 2.67], ["N", 1.9, 5.95, 6.42], ["N", 2.26, 3.15, 6.8], ["N", 3.52, 7.43, 8.9], ["N", 11.15, 5.55, 0.64], ["N", 7.38, 9.46, 4.46], ["N", 9.66, 0.48, 0.17], ["N", 8.51, 10.78, 2.42], ["N", 4.52, 9.38, 3.73], ["N", 0.65, 4.29, 4.54], ["N", 9.06, 5.14, 2.35], ["N", 0.28, 3.96, 8.38], ["N", 4.73, 5.88, 10.9], ["N", 4.65, 3.57, 1.21], ["N", 5.93, 8.52, 10.06], ["N", 8.53, 4.44, 8.44], ["N", 5.32, 1.71, 7.5], ["N", 10.1, 2.96, 3.23], ["N", 0.96, 9.59, 5.0], ["N", 5.46, 7.22, 5.52], ["N", 3.79, 9.74, 0.01], ["N", 1.13, 6.17, 9.32], ["N", 7.19, 3.08, 0.95], ["N", 4.58, 2.35, 4.71], ["N", 4.15, 5.0, 5.11], ["N", 11.3, 7.77, 7.18], ["N", 7.62, 11.19, 8.12], ["N", 6.22, 9.41, 1.23], ["N", 2.58, 4.55, 2.59], ["N", 2.43, 4.47, 11.15], ["N", 8.0, 6.18, 5.54], ["N", 4.24, 4.88, 8.08], ["N", 0.36, 8.93, 9.95], ["N", 6.75, 0.67, 11.23], ["N", 8.83, 9.54, 10.4], ["N", 1.75, 7.04, 3.65], ["N", 3.6, 11.07, 6.02], ["N", 10.19, 3.26, 10.85], ["N", 0.16, 8.1, 1.19], ["N", 8.13, 7.8, 2.21], ["N", 11.05, 10.6, 2.49], ["N", 7.13, 0.79, 5.5], ["N", 6.86, 6.42, 8.24], ["N", 3.04, 8.34, 6.54], ["N", 4.81, 11.19, 9.36], ["N", 5.89, 9.26, 7.27], ["N", 6.48, 4.4, 3.43], ["Ti", 8.21, 5.93, 9.58], ["Ti", 4.01, 5.47, 1.31], ["Ti", 4.71, 9.02, 5.74], ["Ti", 9.44, 1.81, 4.9], ["Ti", 6.28, 4.36, 8.19], ["Ti", 4.41, 9.24, 8.65], ["Ti", 8.12, 3.44, 2.58], ["Ti", 3.42, 7.88, 2.85], ["Ti", 5.5, 1.74, 1.06], ["Ti", 2.56, 3.06, 1.14], ["Ti", 1.47, 0.24, 1.84], ["Ti", 3.09, 0.26, 10.77], ["Ti", 4.34, 10.41, 1.9], ["Ti", 9.86, 2.93, 8.86], ["Ti", 10.95, 5.96, 8.01], ["Ti", 9.19, 0.09, 9.41], ["Ti", 7.59, 1.68, 7.26], ["Ti", 6.21, 8.46, 2.98], ["Ti", 3.88, 3.75, 9.84], ["Ti", 7.01, 7.56, 6.7], ["Ti", 9.83, 0.97, 2.25], ["Ti", 2.14, 4.8, 7.9], ["Ti", 8.0, 10.44, 6.18], ["Ti", 1.66, 8.11, 8.55], ["Ti", 10.74, 9.93, 0.26], ["Ti", 7.17, 6.02, 2.06], ["Ti", 2.78, 10.38, 4.16], ["Ti", 8.61, 4.36, 6.52], ["Ti", 11.34, 7.11, 10.77], ["Ti", 8.96, 9.16, 3.38], ["Ti", 5.16, 0.83, 5.83], ["Ti", 2.76, 6.38, 10.47], ["Ti", 11.29, 1.46, 11.07], ["Ti", 7.08, 11.35, 3.61], ["Ti", 6.64, 2.65, 4.61], ["Ti", 10.22, 4.87, 4.1], ["Ti", 2.02, 10.17, 6.71], ["Ti", 7.33, 9.35, 8.73], ["Ti", 10.55, 3.82, 1.35], ["Ti", 8.44, 2.11, 11.22], ["Ti", 1.44, 7.67, 5.61], ["Ti", 7.6, 8.14, 0.12], ["Ti", 10.67, 9.53, 6.31], ["Ti", 9.97, 8.66, 8.84], ["Ti", 6.14, 1.39, 9.4], ["Ti", 10.85, 0.8, 7.04], ["Ti", 0.13, 11.29, 4.36], ["Ti", 1.41, 6.1, 1.81], ["Ti", 0.78, 10.77, 9.2], ["Ti", 0.56, 4.43, 10.38], ["Ti", 3.61, 0.55, 8.07], ["Ti", 1.98, 9.03, 0.45], ["Ti", 0.08, 3.54, 6.35], ["Ti", 4.32, 3.44, 6.46], ["Ti", 8.04, 10.75, 0.58], ["Ti", 9.96, 6.84, 2.01], ["Ti", 5.26, 6.73, 9.3], ["Ti", 3.9, 6.43, 6.61], ["Ti", 6.17, 4.42, 0.01], ["Ti", 2.24, 5.3, 4.47], ["Ti", 3.74, 1.35, 3.2], ["Ti", 0.69, 2.62, 3.53], ["Ti", 1.46, 2.21, 8.63], ["Ti", 6.25, 5.41, 5.11], ["Ti", 5.62, 10.38, 10.89], ["Ti", 4.45, 3.93, 3.46], ["Ti", 4.82, 7.97, 0.44], ["Ti", 0.56, 8.77, 3.06], ["Ti", 9.67, 7.15, 5.78], ["Ti", 2.14, 1.47, 5.78]]}, "notes_on_the_results": {"doubts": ["A glass began to crystallise in its first quench, and was cooled again faster.", "A glass has some crystalline order, by its bonds' orientations or its Bragg peaks."]}, "run_times": ["melting and quenching, on the learned potential PET-MAD-XS, 3 runs (140 atoms): 1,218 to 1,514 s each on 4 vCPUs (AMD EPYC).", "relaxations with the learned potential PET-MAD, and not DFT, 4 runs (140 to 208 atoms): 31 to 53 s each on 4 vCPUs (AMD EPYC).", "PBEsol relaxation, in VASP, 6 runs (140 to 208 atoms): 407 to 4,817 s each on 32 vCPUs (AMD EPYC, Intel Xeon).", "r²SCAN single point with optical matrix elements, in VASP, 6 runs (140 to 208 atoms): 1,200 to 2,416 s each on 32 vCPUs (AMD EPYC).", "PBEsol single point with optical matrix elements, in VASP, 6 runs (140 to 208 atoms): 690 to 2,740 s each on 32 vCPUs (AMD EPYC).", "LDA single point with optical matrix elements, in VASP, 6 runs (140 to 208 atoms): 938 to 1,770 s each on 32 vCPUs (AMD EPYC)."]}